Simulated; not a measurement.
{"formula": "Ti4Sn2N", "space_group": "Pbam", "property": "plasma frequency and Fermi velocity", "method": {"name": "r²SCAN", "program": "The DFT code and BoltzTraP2 26.3.1", "known_error": "In our tests on 28 metals, its plasma frequencies missed the measured ones by 13% in the median and were mostly too high, most of all in the magnets Fe and FeSn, at 1.7 and 2.6 times the measured."}, "notes": ["BoltzTraP2 interpolated the bands from 416 irreducible k-points. The sums over the Fermi surface are at 300 K, without spin–orbit coupling. The plasma frequency is Drude's, unscreened. All electrons are taken to have one mean free path λ, which isn't calculated. Correlations that make electrons heavier are left out."], "structure": {"cell": {"a": 7.284, "b": 10.162, "c": 3.156}, "sites": [["Ti", "4g", 0.1635, 0.0701, 0], ["Ti", "4h", 0.1288, 0.8202, 0.5], ["Sn", "4g", 0.0577, 0.3604, 0], ["N", "2b", 0, 0, 0.5]], "relaxed_in": "r²SCAN", "starting_structure": "a calculated one from the Alexandria database"}, "values": {"plasma_frequency_eV": 3.06, "rms_fermi_velocity_1e5_m_per_s": 2.63, "resistivity_times_mean_free_path_1e-16_ohm_m2": 15.1, "lowest_plasma_frequency_eV": 1.88, "highest_plasma_frequency_eV": 4.42, "resistivity_times_mean_free_path_along_best_axis_1e-16_ohm_m2": 7.81, "resistivity_times_mean_free_path_along_worst_axis_1e-16_ohm_m2": 30.1}, "ground_state": {"method": "r²SCAN", "program": "dft", "energy_above_hull_meV_per_atom": 69, "magnetic_order": "none"}, "notes_on_the_results": {"notes": ["The plasma frequency is 4.42 eV along c, 2.25 along b and 1.88 along a, with a root mean square of 3.06. On their own k-mesh, these sums have 0.87 states per eV and atom at the Fermi level.", "The resistivity times λ is 7.81 × 10⁻¹⁶ Ω m² along c, 26.9 along b and 30.1 along a, with a harmonic mean of 15.1."]}, "run_times": {"this_property": ["r²SCAN single point with band energies, 5 runs (14 atoms, 192 k-points): from 12 s (bands at 72 k-points) to 28 s (bands at 416 k-points) on 16 vCPUs, summing to 97 s.", "BoltzTraP2, band interpolation and Boltzmann transport, 3 runs (14 atoms, 9 bands): from 2 s (72 irreducible k-points) to 3 s (416 irreducible k-points) on 4 vCPUs (AMD EPYC), summing to 8 s.", "Together these used 26 vCPU-minutes."]}}